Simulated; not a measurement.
{"formula": "NdBr3", "space_group": "Cmcm", "property": "Seebeck coefficient against doping and temperature", "of": {"carriers": "holes"}, "method": {"name": "Boltzmann equation at a constant relaxation time, on HSE06's bands without spin–orbit coupling, as our own script fitted them to its levels and r²SCAN's", "program": "Our DFT code and BoltzTraP2 26.3.1", "known_error": "In our only tests with gaps over 1 eV in r²SCAN, on three oxides and TiCoSb, whose gaps reach 2.2 eV, it fell short of all 14 measured coefficients, typically by a third. Those tests were with spin–orbit coupling. Our checks add no k-points between the lines that a note describes, so a value can occasionally be off by several times what they show, above all where many bands cross near an edge, as in a supercell."}, "notes": ["Each mass is that of one parabolic band with as many holes and the same conductivity or Seebeck coefficient.", "The values without an axis are for grains of all orientations side by side.", "While one sign of carrier conducts, the coefficient depends on how the relaxation time changes with energy, and not on its length. The second set of values has scattering in proportion to the density of states, which in doped crystals missed measurements by more, nearly always falling short, and sometimes had the wrong sign.", "Doping only moves the Fermi level in the static crystal's bands, which is crude at 10²¹ per cm³. Phonon drag and polarons are left out, and whether the crystal can be so doped or so heated isn't calculated.", "The remaining notes are on the crystal's structure and ground state.", "Nd is calculated as trivalent, with its 4f electrons held in the core, so their moment and levels are left out. Its PAW file is pslibrary's, regenerated with an added f projector that was set by agreement with VASP.", "The gap in r²SCAN+rVV10 is usually too narrow, but the 4f levels that are left out, above all Pr's and Tb's, can really lie inside a wide gap, and make the real one narrower still."], "caution": "Some of these results are doubtful; see the notes after them.", "values": {"net_doping_per_cm3": [1e+18, 1e+19, 1e+20, 1e+21], "seebeck_coefficient_microvolt_per_K": {"300 K": [532, 335, 153, 46], "600 K": [627, 430, 238, 94], "900 K": [692, 494, 300, 137]}, "seebeck_coefficient_with_scattering_by_density_of_states_microvolt_per_K": {"300 K": [481, 285, 107, 10], "600 K": [566, 369, 178, 30], "900 K": [620, 422, 227, 59]}, "seebeck_coefficient_by_axis_microvolt_per_K": {"a": {"300 K": [555, 358, 176, 62], "600 K": [664, 466, 275, 128], "900 K": [741, 543, 349, 183]}, "b": {"300 K": [537, 340, 157, 23], "600 K": [624, 426, 233, 89], "900 K": [693, 495, 301, 151]}, "c": {"300 K": [528, 331, 148, 46], "600 K": [622, 424, 233, 86], "900 K": [681, 483, 289, 120]}}, "conductivity_over_relaxation_time_1e18_per_ohm_m_s": {"300 K": [0.03, 0.3, 2.8, 19], "600 K": [0.025, 0.25, 2.4, 18], "900 K": [0.02, 0.2, 2.0, 16]}, "conductivity_over_relaxation_time_by_axis_1e18_per_ohm_m_s": {"a": {"300 K": [0.0092, 0.092, 0.95, 9.9], "600 K": [0.0097, 0.097, 0.97, 9.9], "900 K": [0.0098, 0.098, 0.98, 9.9]}, "b": {"300 K": [0.01, 0.1, 1.0, 6.0], "600 K": [0.0088, 0.087, 0.84, 5.6], "900 K": [0.0072, 0.072, 0.69, 5.4]}, "c": {"300 K": [0.07, 0.69, 6.4, 41], "600 K": [0.056, 0.55, 5.3, 38], "900 K": [0.044, 0.44, 4.3, 33]}}, "fermi_level_below_the_valence_band_top_eV": {"300 K": [-0.1, -0.04, 0.04, 0.21], "600 K": [-0.25, -0.13, 0.0, 0.19], "900 K": [-0.44, -0.26, -0.07, 0.16]}, "conductivity_mass_in_electron_masses": {"300 K": [0.94, 0.95, 1.0, 1.5], "600 K": [1.1, 1.1, 1.2, 1.6], "900 K": [1.4, 1.4, 1.4, 1.8]}, "seebeck_mass_in_electron_masses": {"300 K": [1.3, 1.3, 1.3, 1.5], "600 K": [1.4, 1.4, 1.4, 1.7], "900 K": [1.6, 1.6, 1.6, 1.8]}, "highest_power_factor_over_relaxation_time_1e10_W_per_m_K2_s": {"300 K": 6.5, "600 K": 16, "900 K": 30}, "doping_at_that_power_factor_per_cm3": {"300 K": 1e+20, "600 K": 4e+20, "900 K": 1e+21}, "seebeck_coefficient_at_that_power_factor_microvolt_per_K": {"300 K": 148, "600 K": 141, "900 K": 137}, "gap_of_these_bands_eV": 3.65}, "structure": {"cell": {"a": 4.113, "b": 12.658, "c": 9.165}, "sites": [["Nd", "4c", 0, 0.2433, 0.25], ["Br", "4c", 0, 0.5801, 0.25], ["Br", "8f", 0, 0.1447, 0.5648]], "relaxed_in": "r²SCAN+rVV10", "starting_structure": "a calculated one from the Materials Project"}, "ground_state": {"method": "r²SCAN+rVV10", "program": "our DFT code", "energy_above_hull_meV_per_atom": 0, "magnetic_order_without_4f_moments": "none"}, "notes_on_the_results": {"notes": ["The bands are r²SCAN's, corrected by a fit to HSE06's own levels at 59 k-points. Near the edges the fit misses a point that is left out of it by about 2 meV, on average.", "The bands have a gap of 3.65 eV, against a gap of 3.03 eV in r²SCAN. The 4f electrons of Nd are held in the core. That leaves out their moments, which would scatter the carriers, and their levels, which may lie in the gap and trap them.", "Within 0.3 eV of their top, the valence bands have maxima at Γ (one valley) and at the zone-boundary point k = (0, 1, 0) (one valley, 0.30 eV lower). Here k is in the reciprocal axes of the conventional cell. Valleys with a barrier of under 15 meV between them count as one. Where two bands cross, the interpolation can make the crossing look like a valley.", "These bands leave out spin–orbit coupling, which our DFT code can't give with the PAW files that we made to hold 4f in the core. It would change the coefficient wherever it splits or moves a band's edge. In VASP's r²SCAN, the bands have a gap of 2.92 eV with it, and a gap of 3.03 eV without.", "The sums count the calculated bands' states within 1.2 eV of the band edges, with BoltzTraP2's limit on the Fermi function's argument (fd._FD_XMAX) set to 60. For the second set, our script finds the mean squared velocity at each energy in bins of 0.005 meV, on up to eight randomly shifted k-meshes.", "BoltzTraP2 interpolated the bands from 546 k-points that symmetry leaves distinct, and misses further points near the edges by about 1 meV. The crystal's lattice planes lie up to 9.2 Å apart, so each k-point near a band edge was put on a line of 12 across the zone, at right angles to those planes. As a check, the sums were repeated with lines of half as many, and with a Fourier series that is smoother from one line to the next, each time with other random shifts. That changes the given tables of Seebeck coefficients and conductivities by 3% or less, with a coefficient's size taken as at least 86 μV/K and at most 500.", "The highest power factor is sought among the dopings of 10¹⁷ to 10²¹ per cm³ that give the coefficient the carriers' own sign, and leave the Fermi level within 0.5 eV of the gap. At 900 K it is still rising at one of those limits."]}, "run_times": {"this_property": ["Our DFT code, r²SCAN single point, 2 runs (8 atoms): 9 s (48 k-points) and 10 s (162 k-points) on 4 vCPUs (AMD EPYC).", "Our DFT code, r²SCAN single point with band energies, 6 runs (8 atoms, 48 k-points): from 6 s (bands at 9 k-points) to 10 s (bands at 40 k-points) on 4 vCPUs (AMD EPYC), summing to 48 s.", "Our DFT code, r²SCAN single point with band energies (8 atoms, 48 k-points, bands at 118 k-points): 7 s on 16 vCPUs (AMD EPYC).", "Gaussian-process model of a hybrid's correction to the bands, 3 runs: 1 to 2 s each on 4 vCPUs (Intel Xeon), summing to 4 s.", "Our DFT code, HSE06 single point with band energies, 2 runs (8 atoms, 24 k-points, light settings): 92 s (bands at 20 k-points) and 2.3 min (bands at 28 k-points) on 16 vCPUs (AMD EPYC).", "Our DFT code, r²SCAN single point with band energies, 2 runs (8 atoms, 48 k-points, bands at 181 k-points): 27 to 29 s each on 16 vCPUs (Intel Xeon).", "BoltzTraP2, band interpolation and Boltzmann transport, 3 runs (8 atoms, 10 bands): from 14 s (546 irreducible k-points) to 21 s (404 irreducible k-points) on 4 vCPUs (AMD EPYC), summing to 53 s.", "BoltzTraP2, band interpolation and search for valleys (8 atoms, 10 bands, 190 irreducible k-points): 3 s on 4 vCPUs (AMD EPYC).", "Together these used 87 vCPU-minutes."]}}